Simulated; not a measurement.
{"formula": "C14H14MnN10", "space_group": "P2_1/c", "property": "magnetocrystalline anisotropy and orbital moments", "method": {"name": "r²SCAN with spin–orbit coupling, in the projected form, by second variation, without the spins' canting", "program": "dft", "known_error": "On insulators with first-row d³ or high-spin d⁵ ions in our tests, it missed the measured anisotropy by up to 0.35 meV per magnetic atom. On eight of those in the DFT code, second variation missed by up to 0.13 meV, which was half of that crystal's measured value, and gave the wrong sign for one with a tiny anisotropy. r²SCAN has no unique form for spins that can tilt. On 60 random magnets with small cells, in the DFT code but with older PAW data and coarser k-meshes, the spin–orbit part in its multicollinear form, which we trust less, differed from the projected form's by a median of 21%, and had the other sign for 6."}, "notes": ["These values belong to the calculated collinear order, which may well not be the real one, and another order would have others.", "In the calculated order, spins are opposed in all of the Mn–Mn pairs at 5.77 Å and in none at 7.84 Å. The real crystal's pattern can be another.", "The anisotropy is for 0 K, and includes the dipolar energy.", "The remaining notes are on the crystal's structure and ground state.", "r²SCAN makes azides too stable beside N₂. So an azide can seem stable though the real one would release energy by giving off N₂.", "Without a U, the gap in r²SCAN+rVV10 of a compound with moments on an open d shell can be several times too narrow.", "r²SCAN+rVV10 can choose the wrong magnetic order, or give one to a crystal that really has none."], "caution": "Some of these results are doubtful; see the notes after them.", "structure": {"cell": {"a": 12.045, "b": 8.466, "c": 7.835, "beta": 101.79}, "sites": [["Mn", "2a", 0, 0, 0], ["C", "4e", 0.1325, 0.1781, 0.5375], ["C", "4e", 0.2095, 0.0654, 0.6166], ["C", "4e", 0.2443, 0.1198, 0.1709], ["C", "4e", 0.3079, 0.1135, 0.7317], ["C", "4e", 0.3254, 0.2235, 0.2552], ["C", "4e", 0.3732, 0.6733, 0.2802], ["C", "4e", 0.388, 0.5026, 0.328], ["N", "4e", 0.0502, 0.5949, 0.758], ["N", "4e", 0.0806, 0.7126, 0.8313], ["N", "4e", 0.1115, 0.6722, 0.4112], ["N", "4e", 0.1475, 0.167, 0.0656], ["N", "4e", 0.4645, 0.055, 0.9534], ["H", "4e", 0.0555, 0.1421, 0.4486], ["H", "4e", 0.1905, 0.5583, 0.0916], ["H", "4e", 0.2548, -0.0069, 0.1875], ["H", "4e", 0.2943, 0.7158, 0.3134], ["H", "4e", 0.3649, 0.6901, 0.1399], ["H", "4e", 0.4015, 0.1803, 0.3406], ["H", "4e", 0.4442, 0.7423, 0.3498]], "relaxed_in": "r²SCAN+rVV10", "starting_structure": "a measured one from the Crystallography Open Database"}, "values": {"anisotropy_constant_MJ_per_m3": 0.0079, "anisotropy_energy_meV_per_magnetic_atom": 0.019, "easy_axis": "[1 0 0.52]", "hard_axis": "[−0.09 0 1]", "direction_is_clear_of_the_known_error": false}, "ground_state": {"method": "r²SCAN+rVV10", "program": "dft", "energy_above_hull_meV_per_atom": 280, "magnetic_order": "antiferromagnetic"}, "notes_on_the_results": {"notes": ["Spin–orbit coupling is added to the collinear state by second variation. In r²SCAN the spin moments within atomic spheres are Mn ±4.08 μB. Without spin–orbit coupling, and on a rough k-mesh, the gap is about 0.8 eV.", "The easiest direction comes out as [1 0 0.52]. Spins along b cost 0.0194 meV per magnetic atom more, and along [−0.09 0 1], the hardest, 0.0323. The barrier between the first two is K = 0.0079 MJ/m³. K is less than semilocal functionals usually miss by in an insulator, so which direction is easier isn't settled.", "In meV per magnetic atom, the energy along b less that along [1 0 0.52] is made of +0.0043 from spin–orbit coupling in second variation and +0.0151 from the dipolar fields between the atoms (without a sample's shape). Half the change in each element's spin–orbit energy is Mn +0.0082, C +0.0001, N −0.0040, H +0.0000. That splits what two elements cause together equally between them, and would add up to the first part if second order were exact.", "Orbital moments projected on orthogonalised (Löwdin) atomic orbitals are all under 0.002 μB.", "The dipolar part is summed over the spin density of the run without spin–orbit coupling. It leaves out each atom's field on itself, taking an atom to be all the points that lie nearest to it. With touching spheres as the atoms, it would be +0.0148 meV per magnetic atom, in place of +0.0151.", "In its projected form, r²SCAN sees the spin density only along the direction that is being tested, so a tilt of the spins away from that direction has no exchange field. Symmetry lets the spins cant when they lie along some of these directions. The projected form leaves out the energy of that canting, which can exceed the whole anisotropy, and reverse its sign. Second variation in the multicollinear form, which includes canting but can also give an ion a false anisotropy, above all one of spin ½, would make the whole energy along b less that along [1 0 0.52] +0.0268 meV per magnetic atom, in place of +0.0194.", "The finest k-mesh has 192 points, with a smearing of 0.05 eV. The directions are compared by their free energies at that smearing. The PAW data and the cutoff, of 561 eV, are the defaults of the DFT code.", "The remaining notes are on the crystal's structure and ground state.", "Its volume ends 8% smaller than in the measured structure from which it began."]}, "run_times": {"this_property": ["r²SCAN single point (78 atoms, 24 k-points, spin-polarised): 41 s on 8 vCPUs (Intel Xeon).", "NumPy and SciPy, dipolar sum over the spin density: 75 s on 8 vCPUs (Intel Xeon).", "r²SCAN single point with force-theorem magnetic anisotropy, continued from the converged state, 3 runs (78 atoms, 24 k-points, spin-polarised): from 3.6 min to 9.0 min (192-point k-mesh for the non-self-consistent bands) on 8 vCPUs (Intel Xeon), summing to 21 min.", "Together these used 3.1 vCPU-hours."]}}